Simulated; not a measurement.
{"formula": "Ca3SiO", "space_group": "Imma", "property": "band gap", "method": {"name": "HSE06, without phonons or spin–orbit coupling, but for the values that name the coupling", "program": "dft"}, "notes": ["The change that spin–orbit coupling makes to the gap is from HSE06 made self-consistent with it.", "The remaining notes are on the crystal's structure and ground state.", "A measured crystal that otherwise matches it is reported with a distortion to a lower symmetry, which the calculated one lacks."], "values": {"band_gap_eV": 0.59, "gap_type": "direct", "valence_top_at": "Γ", "conduction_bottom_at": "Γ", "least_direct_gap_eV": 0.59, "band_gap_with_spin_orbit_eV": 0.58, "least_direct_gap_with_spin_orbit_eV": 0.58}, "measured": ["Measured: band gap 0.87 eV (powder, diffuse reflectance)."], "structure": {"cell": {"a": 6.637, "b": 9.388, "c": 6.66}, "sites": [["Ca", "4e", 0, 0.25, 0.0368], ["Ca", "8g", 0.25, 0.5185, 0.25], ["Si", "4e", 0, 0.25, 0.5011], ["O", "4a", 0, 0, 0]], "relaxed_in": "r²SCAN", "starting_structure": "a calculated one from the Materials Project"}, "ground_state": {"method": "r²SCAN", "program": "dft", "energy_above_hull_meV_per_atom": 0, "band_gap_eV": 0.3, "magnetic_order": "none"}, "notes_on_the_results": {"on_the_method": {"known_error": "In our tests on 27 semiconductors to which it gave under 1 eV, HSE06 missed the measured gap by 0.2 eV on average."}}, "run_times": {"this_property": ["HSE06 single point, 2 runs (10 atoms): 16 s (48 k-points) and 25 s (4×4×4 k-mesh) on 16 vCPUs (AMD EPYC).", "r²SCAN+SOC single point with band energies (10 atoms, 4×4×4 k-mesh, with a search for the band edges): 27 s on 16 vCPUs (AMD EPYC).", "HSE06+SOC single point (10 atoms, 48 k-points): 1.7 min on 16 vCPUs (AMD EPYC).", "HSE06+SOC single point with band energies (10 atoms, 48 k-points, bands at 4 k-points): 5.3 min on 16 vCPUs (AMD EPYC).", "Together these used 2.2 vCPU-hours."]}}